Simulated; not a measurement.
{"formula": "Ba2MnTeSe2", "space_group": "Pnma", "property": "infrared spectrum", "method": {"name": "r²SCAN+rVV10, from the harmonic vibrations at Γ and the Born charges, with those charges from Berry phases, and with the electronic permittivity in PBEsol+U (U = 3.9 eV on Mn)", "program": "dft", "known_error": "In our tests of r²SCAN on 200 measured infrared and Raman lines of 41 crystals, half of the frequencies were within 1.6% and nine in ten within 7%, soft ones worst, but no intensity was compared with a measurement; none of those tests was on a magnet."}, "notes": ["By symmetry, the optical modes are 12Ag + 6B1g + 12B2g + 6B3g, seen in Raman spectra alone; 11B1u + 5B2u + 11B3u, seen in infrared spectra alone; and 6Au, seen in neither.", "Only a few kinds of bond are examined in naming a mode's motion, so it may also stretch others.", "The magnetic order has less symmetry than the atoms, and the modes are averaged over its domains, so any splitting that it causes is left out.", "The lines are at their harmonic, transverse frequencies. Stability away from Γ wasn't calculated. Intensities are areas, averaged over directions and for a mole of the formula as it's written. A relative one has the largest as 100, and is null where symmetry forbids the line. Brackets give the direction of the field that is absorbed. Only the main shares of the kinetic energy are given.", "The values leave out spin–orbit coupling.", "The remaining notes are on the crystal's structure and ground state.", "Without a U, the gap in r²SCAN+rVV10 of a compound with moments on an open d shell can be several times too narrow.", "r²SCAN+rVV10 can choose the wrong magnetic order, or give one to a crystal that really has none."], "caution": "Some of these results are doubtful; see the notes after them.", "values": {"infrared_active_lines": 27, "strongest_line_cm-1": 114, "its_intensity_km_per_mol": 180, "total_intensity_km_per_mol": 1004, "highest_polar_longitudinal_frequency_cm-1": 238, "lines": [{"frequency_cm-1": 33, "symmetry": "Au", "relative_intensity": null, "raman_active": false, "kinetic_energy": "Ba 47%, Te 24%, Se 21%"}, {"frequency_cm-1": 33, "symmetry": "Ag", "relative_intensity": null, "raman_active": true, "kinetic_energy": "Ba 56%, Se 29%"}, {"frequency_cm-1": 37, "symmetry": "B1u (∥ c)", "relative_intensity": 0, "raman_active": false, "kinetic_energy": "Ba 41%, Te 32%, Se 17%"}, {"frequency_cm-1": 38, "symmetry": "B1g", "relative_intensity": null, "raman_active": true, "kinetic_energy": "Ba 47%, Se 32%"}, {"frequency_cm-1": 52, "symmetry": "B2g", "relative_intensity": null, "raman_active": true, "kinetic_energy": "Ba 52%, Te 25%, Se 18%"}, {"frequency_cm-1": 54, "symmetry": "B3u (∥ a)", "relative_intensity": 0, "raman_active": false, "kinetic_energy": "Ba 63%, Se 21%"}, {"frequency_cm-1": 57, "symmetry": "B1g", "relative_intensity": null, "raman_active": true, "kinetic_energy": "Ba 72%, Se 19%"}, {"frequency_cm-1": 57, "symmetry": "B3g", "relative_intensity": null, "raman_active": true, "kinetic_energy": "Ba 71%, Se 19%"}, {"frequency_cm-1": 59, "symmetry": "B2u (∥ b)", "relative_intensity": 0, "raman_active": false, "kinetic_energy": "Ba 67%, Se 31%"}, {"frequency_cm-1": 61, "symmetry": "Ag", "relative_intensity": null, "raman_active": true, "kinetic_energy": "Ba 61%, Te 28%"}, {"frequency_cm-1": 62, "symmetry": "B2g", "relative_intensity": null, "raman_active": true, "kinetic_energy": "Te 47%, Ba 22%, Mn 18%"}, {"frequency_cm-1": 62, "symmetry": "B3u (∥ a)", "relative_intensity": 1, "raman_active": false, "kinetic_energy": "Te 54%, Ba 28%"}, {"frequency_cm-1": 66, "symmetry": "Ag", "relative_intensity": null, "raman_active": true, "kinetic_energy": "Ba 55%, Se 25%"}, {"frequency_cm-1": 66, "symmetry": "B3g", "relative_intensity": null, "raman_active": true, "kinetic_energy": "Te 36%, Ba 34%, Mn 19%"}, {"frequency_cm-1": 68, "symmetry": "Ag", "relative_intensity": null, "raman_active": true, "kinetic_energy": "Te 52%, Ba 28%"}, {"frequency_cm-1": 70, "symmetry": "B2g", "relative_intensity": null, "raman_active": true, "kinetic_energy": "Ba 78%, Se 16%"}, {"frequency_cm-1": 73, "symmetry": "B3u (∥ a)", "relative_intensity": 0, "raman_active": false, "kinetic_energy": "Ba 69%, Se 28%"}, {"frequency_cm-1": 75, "symmetry": "Au", "relative_intensity": null, "raman_active": false, "kinetic_energy": "Ba 73%, Te 17%"}, {"frequency_cm-1": 77, "symmetry": "B1u (∥ c)", "relative_intensity": 4, "raman_active": false, "kinetic_energy": "Te 54%, Se 24%, Ba 17%"}, {"frequency_cm-1": 78, "symmetry": "Au", "relative_intensity": null, "raman_active": false, "kinetic_energy": "Ba 50%, Te 26%"}, {"frequency_cm-1": 79, "symmetry": "B3g", "relative_intensity": null, "raman_active": true, "kinetic_energy": "Ba 68%, Te 20%"}, {"frequency_cm-1": 79, "symmetry": "B1g", "relative_intensity": null, "raman_active": true, "kinetic_energy": "Te 47%, Ba 20%, Mn 20%"}, {"frequency_cm-1": 79, "symmetry": "B2u (∥ b)", "relative_intensity": 7, "raman_active": false, "kinetic_energy": "Te 48%, Ba 24%, Mn 19%"}, {"frequency_cm-1": 85, "symmetry": "B3u (∥ a)", "relative_intensity": 6, "raman_active": false, "kinetic_energy": "Se 37%, Te 23%, Ba 20%"}, {"frequency_cm-1": 86, "symmetry": "B2g", "relative_intensity": null, "raman_active": true, "kinetic_energy": "Te 57%, Se 29%"}, {"frequency_cm-1": 88, "symmetry": "Ag", "relative_intensity": null, "raman_active": true, "kinetic_energy": "Ba 39%, Se 32%, Mn 19%"}, {"frequency_cm-1": 89, "symmetry": "B1u (∥ c)", "relative_intensity": 7, "raman_active": false, "kinetic_energy": "Ba 61%, Mn 19%, Se 17%"}, {"frequency_cm-1": 91, "symmetry": "B2g", "relative_intensity": null, "raman_active": true, "kinetic_energy": "Ba 55%, Mn 24%, Se 19%"}, {"frequency_cm-1": 92, "symmetry": "B1u (∥ c)", "relative_intensity": 0, "raman_active": false, "kinetic_energy": "Ba 66%, Te 25%"}, {"frequency_cm-1": 94, "symmetry": "B3u (∥ a)", "relative_intensity": 9, "raman_active": false, "kinetic_energy": "Ba 48%, Te 26%"}, {"frequency_cm-1": 97, "symmetry": "B3g", "relative_intensity": null, "raman_active": true, "kinetic_energy": "Se 96%"}, {"frequency_cm-1": 98, "symmetry": "Au", "relative_intensity": null, "raman_active": false, "kinetic_energy": "Se 93%"}, {"frequency_cm-1": 101, "symmetry": "Ag", "relative_intensity": null, "raman_active": true, "kinetic_energy": "Te 56%, Ba 40%"}, {"frequency_cm-1": 101, "symmetry": "B1u (∥ c)", "relative_intensity": 4, "raman_active": false, "kinetic_energy": "Ba 70%, Te 20%"}, {"frequency_cm-1": 103, "symmetry": "B2g", "relative_intensity": null, "raman_active": true, "kinetic_energy": "Ba 56%, Se 31%"}, {"frequency_cm-1": 103, "symmetry": "B2u (∥ b)", "relative_intensity": 12, "raman_active": false, "kinetic_energy": "Se 65%, Ba 33%"}, {"frequency_cm-1": 103, "symmetry": "B1g", "relative_intensity": null, "raman_active": true, "kinetic_energy": "Se 66%, Ba 34%"}, {"frequency_cm-1": 104, "symmetry": "B3u (∥ a)", "relative_intensity": 54, "raman_active": false, "kinetic_energy": "Ba 62%, Te 26%"}, {"frequency_cm-1": 107, "symmetry": "B1u (∥ c)", "relative_intensity": 48, "raman_active": false, "kinetic_energy": "Ba 62%, Se 27%"}, {"frequency_cm-1": 108, "symmetry": "B2g", "relative_intensity": null, "raman_active": true, "kinetic_energy": "Ba 61%, Se 23%"}, {"frequency_cm-1": 109, "symmetry": "Ag", "relative_intensity": null, "raman_active": true, "kinetic_energy": "Ba 65%, Se 24%"}, {"frequency_cm-1": 112, "symmetry": "Au", "relative_intensity": null, "raman_active": false, "kinetic_energy": "Se 71%, Ba 29%"}, {"frequency_cm-1": 114, "symmetry": "B3u (∥ a)", "relative_intensity": 41, "raman_active": false, "kinetic_energy": "Se 68%, Ba 29%"}, {"frequency_cm-1": 114, "symmetry": "B2u (∥ b)", "relative_intensity": 100, "raman_active": false, "kinetic_energy": "Se 68%, Ba 31%"}, {"frequency_cm-1": 114, "symmetry": "Ag", "relative_intensity": null, "raman_active": true, "kinetic_energy": "Se 62%, Ba 32%"}, {"frequency_cm-1": 115, "symmetry": "B3g", "relative_intensity": null, "raman_active": true, "kinetic_energy": "Se 71%, Ba 25%"}, {"frequency_cm-1": 116, "symmetry": "B1u (∥ c)", "relative_intensity": 24, "raman_active": false, "kinetic_energy": "Se 63%, Ba 21%"}, {"frequency_cm-1": 116, "symmetry": "B1g", "relative_intensity": null, "raman_active": true, "kinetic_energy": "Se 69%, Ba 28%"}, {"frequency_cm-1": 125, "symmetry": "B2g", "relative_intensity": null, "raman_active": true, "kinetic_energy": "Se 37%, Te 30%, Ba 30%"}, {"frequency_cm-1": 125, "symmetry": "Ag", "relative_intensity": null, "raman_active": true, "kinetic_energy": "Se 79%, Ba 18%"}, {"frequency_cm-1": 131, "symmetry": "B2g", "relative_intensity": null, "raman_active": true, "kinetic_energy": "Se 69%, Ba 17%"}, {"frequency_cm-1": 133, "symmetry": "B1u (∥ c)", "relative_intensity": 32, "raman_active": false, "kinetic_energy": "Se 75%"}, {"frequency_cm-1": 140, "symmetry": "B3u (∥ a)", "relative_intensity": 9, "raman_active": false, "kinetic_energy": "Se 66%"}, {"frequency_cm-1": 146, "symmetry": "Ag", "relative_intensity": null, "raman_active": true, "kinetic_energy": "Se 53%, Te 26%, Mn 19%"}, {"frequency_cm-1": 147, "symmetry": "B1u (∥ c)", "relative_intensity": 0, "raman_active": false, "kinetic_energy": "Se 61%, Te 17%"}, {"frequency_cm-1": 150, "symmetry": "B2g", "relative_intensity": null, "raman_active": true, "kinetic_energy": "Se 62%"}, {"frequency_cm-1": 153, "symmetry": "B3u (∥ a)", "relative_intensity": 2, "raman_active": false, "kinetic_energy": "Se 48%, Ba 21%, Te 18%"}, {"frequency_cm-1": 191, "symmetry": "B2u (∥ b)", "relative_intensity": 71, "raman_active": false, "kinetic_energy": "Mn 71%, Te 29%"}, {"frequency_cm-1": 191, "symmetry": "Au", "relative_intensity": null, "raman_active": false, "kinetic_energy": "Mn 71%, Te 29%"}, {"frequency_cm-1": 192, "symmetry": "B1g", "relative_intensity": null, "raman_active": true, "kinetic_energy": "Mn 69%, Te 31%"}, {"frequency_cm-1": 192, "symmetry": "B3g", "relative_intensity": null, "raman_active": true, "kinetic_energy": "Mn 69%, Te 31%"}, {"frequency_cm-1": 211, "symmetry": "B1u (∥ c)", "relative_intensity": 7, "raman_active": false, "kinetic_energy": "Mn 62%, Se 37%", "motion": "stretches Mn–Se"}, {"frequency_cm-1": 214, "symmetry": "B3u (∥ a)", "relative_intensity": 55, "raman_active": false, "kinetic_energy": "Mn 61%, Se 36%", "motion": "stretches Mn–Se"}, {"frequency_cm-1": 217, "symmetry": "B3u (∥ a)", "relative_intensity": 0, "raman_active": false, "kinetic_energy": "Mn 62%, Se 37%", "motion": "stretches Mn–Se"}, {"frequency_cm-1": 217, "symmetry": "Ag", "relative_intensity": null, "raman_active": true, "kinetic_energy": "Mn 62%, Se 37%", "motion": "stretches Mn–Se"}, {"frequency_cm-1": 220, "symmetry": "B2g", "relative_intensity": null, "raman_active": true, "kinetic_energy": "Mn 59%, Se 39%", "motion": "stretches Mn–Se"}, {"frequency_cm-1": 223, "symmetry": "Ag", "relative_intensity": null, "raman_active": true, "kinetic_energy": "Mn 58%, Se 39%", "motion": "stretches Mn–Se"}, {"frequency_cm-1": 224, "symmetry": "B1u (∥ c)", "relative_intensity": 64, "raman_active": false, "kinetic_energy": "Mn 58%, Se 39%", "motion": "stretches Mn–Se"}, {"frequency_cm-1": 239, "symmetry": "B2g", "relative_intensity": null, "raman_active": true, "kinetic_energy": "Mn 52%, Se 44%", "motion": "stretches Mn–Se"}]}, "structure": {"cell": {"a": 9.248, "b": 4.597, "c": 18.074}, "sites": [["Ba", "4c", 0.0826, 0.25, 0.2122], ["Ba", "4c", 0.2274, 0.25, 0.9573], ["Mn", "4c", 0.1354, 0.25, 0.6371], ["Te", "4c", 0.0034, 0.25, 0.4016], ["Se", "4c", 0.1823, 0.25, 0.7734], ["Se", "4c", 0.3768, 0.25, 0.5733]], "relaxed_in": "r²SCAN+rVV10", "starting_structure": "a calculated one from the Materials Project"}, "ground_state": {"method": "r²SCAN+rVV10", "program": "dft", "energy_above_hull_meV_per_atom": 0, "magnetic_order": "antiferromagnetic"}, "notes_on_the_results": {"notes": ["HSE06 gave no electronic permittivity. One of its runs stopped before its end. So PBEsol stood in for HSE06, with a U of 3.9 eV on Mn. In our tests PBEsol+U's value was 8 to 34% above HSE06's in seven magnets, and 81% in one with a narrow gap, so it doesn't compare well with another crystal's in HSE06.", "The Born charges, as means over directions and each element's atoms, are 2.63 for Ba, 1.70 for Mn, −2.16 for Te and −2.40 for Se. A line's dipole needn't follow from the mean Born charges, since their principal values run from 1.84 to 3.00 for Ba, from 1.38 to 2.04 for Mn and from −2.81 to −1.67 for Te."]}, "run_times": {"this_property": ["r²SCAN+rVV10 finite-difference Γ-point phonons with their ground state (48 atoms, 12 k-points, spin-polarised): 59 min on 16 vCPUs (Intel Xeon).", "r²SCAN+rVV10 single point with Berry-phase polarisation, 37 runs (48 atoms, 32 k-points, spin-polarised): 2.1 to 16 min each on 16 vCPUs, summing to 3.5 h.", "HSE06 single point (48 atoms, 4 k-points, spin-polarised): 3.2 min on 16 vCPUs (Intel Xeon).", "HSE06 DFPT permittivity and Born charges with their ground state, unfinished (48 atoms, 4 k-points, spin-polarised): 10 h on 32 vCPUs (Intel Xeon).", "PBEsol+U single point, 2 runs (48 atoms, spin-polarised): 16 s (8 k-points) and 96 s (24 k-points) on 16 vCPUs.", "PBEsol+U single point with band energies, 2 runs (48 atoms, 24 k-points, spin-polarised): 2.0 min (bands at 5 k-points) and 2.9 min (bands at 34 k-points) on 16 vCPUs (Intel Xeon).", "PBEsol+U DFPT permittivity and Born charges with their ground state (48 atoms, 12 k-points, further k-points of its own for the field's response, spin-polarised): 15 min on 16 vCPUs (Intel Xeon).", "Together these used 398 vCPU-hours."]}}